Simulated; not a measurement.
{"formula": "V6WRu5", "space_group": "Cmmm", "property": "magnetic ordering temperature, exchange couplings and magnons", "method": {"name": "r²SCAN linear response, with a classical Monte Carlo", "program": "The DFT code and UppASD 6.0.2"}, "notes": ["The spins are turned slightly, with all the electrons free to relax, and the energy is mapped on E = −Σ J e·e over pairs of unit vectors, so a positive J favours parallel spins.", "The Curie–Weiss temperature is much rougher than an ordering temperature, and can have the wrong sign where couplings compete.", "A coupling's neighbours are the number of such pairs that an atom of its first site has, on average.", "An element's sites are numbered as they come in the structure.", "The values leave out spin–orbit coupling.", "The remaining notes are on the crystal's structure and ground state.", "r²SCAN can give a metal moments that are too large, or that the real one lacks, and can choose the wrong order."], "caution": "Some of these results are doubtful; see the notes after them.", "structure": {"cell": {"a": 4.245, "b": 12.766, "c": 6.008}, "sites": [["V", "4k", 0, 0, 0.2494], ["V", "8n", 0, 0.3349, 0.2494], ["W", "2b", 0.5, 0, 0], ["Ru", "2c", 0.5, 0, 0.5], ["Ru", "4i", 0, 0.1696, 0], ["Ru", "4j", 0, 0.1677, 0.5]], "relaxed_in": "r²SCAN", "starting_structure": "a calculated one from the Alexandria database"}, "values": {"curie_temperature_K": 259, "mean_field_temperature_K": 285, "curie_weiss_temperature_K": 284, "model_keeps_the_order": true, "magnon_bandwidth_meV": 498, "spin_wave_stiffness_meV_Å2": 1950, "exchange_stiffness_pJ_per_m": 14, "mean_spins_with_what_they_induce_μB": {"V1": 0.51, "V2": 0.47}, "chief_couplings": [{"pair": "V1–V2", "distance_Å": 2.99, "neighbours": 4, "J_meV": 6.11}, {"pair": "V1–V2", "distance_Å": 4.24, "neighbours": 4, "J_meV": -0.94}, {"pair": "V1–V2", "distance_Å": 4.24, "neighbours": 4, "J_meV": 0.88}, {"pair": "V1–V2", "distance_Å": 5.23, "neighbours": 2, "J_meV": 2.78}, {"pair": "V1–V2", "distance_Å": 5.23, "neighbours": 2, "J_meV": 1.43}, {"pair": "V1–V1", "distance_Å": 3.0, "neighbours": 1, "J_meV": 7.69}, {"pair": "V1–V1", "distance_Å": 3.0, "neighbours": 1, "J_meV": 4.31}, {"pair": "V2–V2", "distance_Å": 3.0, "neighbours": 2, "J_meV": 6.27}, {"pair": "V2–V2", "distance_Å": 3.03, "neighbours": 2, "J_meV": 6.01}, {"pair": "V2–V2", "distance_Å": 5.18, "neighbours": 1, "J_meV": 3.48}, {"pair": "V2–V2", "distance_Å": 5.18, "neighbours": 1, "J_meV": 1.23}]}, "ground_state": {"method": "r²SCAN", "program": "dft", "energy_above_hull_meV_per_atom": 20, "magnetic_order": "ferromagnetic"}, "notes_on_the_results": {"notes": ["In this calculation it is a metal. The moments on W (0.24 μB), Ru1 (0.16 μB), Ru2 (0.13 μB) and Ru3 (0.12 μB) count as induced, and not as spins. Induced moments are by Hirshfeld's partitioning.", "All of one atom's couplings add up to: V1 +80.1, V2 +69.8 meV. The model fades them out between 12 and 24 Å, and each sum is of the faded ones, though the chief couplings are given whole. Couplings that aren't listed change these sums markedly.", "In the model this order is stable against every small turn, so no spiral, canting or other order lies lower.", "Moments this small change their size as they turn, which the model leaves out, so the temperatures may be wrong by a factor of two or more.", "The magnons are from linear spin-wave theory without anisotropy. The higher magnons would be broadened by the electrons' spin flips. The model holds these small moments at a fixed size, so its magnons may be far off.", "The response is on a k-mesh of 576 points, with a smearing of 0.1 eV.", "A metal's distant couplings converge slowly. In our test on 142 metals of up to 16 atoms, by the force theorem, a k-mesh 1.5 times as fine, with the couplings faded out by 36 Å, changed the mean-field temperature by a median 1%. It changed those stiffnesses and magnon speeds that we would give as values by a median 3%, and one in ten by over 14%, and it reversed the order's stability against small turns in 9 of the metals."]}, "run_times": {"this_property": ["r²SCAN single point (12 atoms, 120 k-points, spin-polarised, light settings): 16 s on 4 vCPUs (AMD EPYC).", "r²SCAN single point with exchange couplings (12 atoms, 576 k-points, spin-polarised): 13 min on 16 vCPUs (Intel Xeon).", "UppASD, classical Heisenberg Monte Carlo temperature scan with the model's ground state and spin waves (6 spins and 6,306 couplings per cell, supercells of some thousands of spins): 8.2 min on 4 vCPUs (AMD EPYC).", "Together these used 4.1 vCPU-hours."]}}